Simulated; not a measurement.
{"formula": "Gd2O3", "space_group": "Ia-3", "property": "the gap in a hybrid made for molecules, with unscreened exchange at long range", "method": {"name": "a long-range corrected hybrid, starting from the crystal as relaxed in r²SCAN", "program": "dft", "settings": {"hybrid": "LC-wPBE"}, "run_in": "LC-ωPBE", "as_run": ["The DFT code calculated the crystal as relaxed in r²SCAN, with no atom moved and in its magnetic order, in LC-ωPBE, which has no exact exchange at short range and 100% at long range, on PBE."], "in_general": "CAM-B3LYP (Yanai et al., 2004) and LC-ωPBE (Vydrov and Scuseria, 2006) lack a crystal's screening. Spin–orbit coupling and zero-point motion are left out. Allowing for those, in our tests CAM-B3LYP's gaps were 1 to 3 eV too wide in semiconductors and main-group oxides, and LC-ωPBE's 4 to 5, reaching 5 and 7 with partly filled d shells. CAM-B3LYP was within about 1 eV in alkali halides and alkaline-earth fluorides. The DFT code gives the levels and the moments. Our own scripts find the band edges, taking levels between the k-mesh's points from a like hybrid of shorter range."}, "notes": ["The DFT code calculated the crystal as relaxed in r²SCAN, with no atom moved and in its magnetic order, in LC-ωPBE, which has no exact exchange at short range and 100% at long range, on PBE."], "values": {"band_gap_by_LC-ωPBE_in_eV": 10.32}, "structure": {"cell": {"a": 10.801}, "sites": [["Gd", "8a", 0, 0, 0], ["Gd", "24d", 0.2813, 0, 0.25], ["O", "48e", 0.0993, 0.1408, 0.6292]], "relaxed_in": "r²SCAN", "starting_structure": "a measured one from the Crystallography Open Database"}, "notes_on_the_results": {"notes": ["Band gap (LC-ωPBE): 10.32 eV, indirect, from H to Γ. Both edges belong to the spin of the positive moments. The least direct gap within one spin is 10.37 eV, at Γ. r²SCAN's own gap is 3.91 eV, and its least direct gap within one spin is 3.95 eV.", "Moments in LC-ωPBE: Gd1 6.85 (6.86 before), Gd2 6.84 (6.85 before) μB, with a net moment of 0.00 μB per formula unit."]}, "run_times": {"this_calculation": ["LC-ωPBE single point (40 atoms, 2×2×2 k-mesh, spin-polarised): 8.6 min on 16 vCPUs (AMD EPYC).", "The DFT code, double-range-separated hybrid single point with band energies (40 atoms, 2×2×2 k-mesh, bands at 1 k-point, spin-polarised): 3.9 min on 32 vCPUs (AMD EPYC).", "Together these used 4.4 vCPU-hours."]}}